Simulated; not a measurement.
{"material": "amorphous Ca₀.₈Si₀.₂O₁.₂ on GaN", "family": "amorphous insulators on GaN and silicon carbide", "design": {"channel": "GaN", "host": "Ca", "guest": "Si", "share": 0.2, "nitrogen": 0}, "what": "one periodic stack of amorphous Ca₀.₈Si₀.₂O₁.₂ and GaN(0001), with two interfaces", "formula": "Ca44Ga120H18N120O75Si11", "method": "Quenched from the melt with the learned potential PET-MAD, and partly relaxed in r²SCAN with the channel's inner planes held. The barriers use this stack's line-up, HSE06 edges for the channel, and dielectric-dependent PBE0 edges for the vibrating glass. The channel is two mirrored halves, whose backs are capped with hydrogen and face each other across a gap.", "check_against_measurements": {"summary": "Barriers for holes were compared with 18 photoemission values from three groups, mostly of simple oxides on GaN. A change of insulator within one group's values was 0.63 eV off, against 1.03 eV for predicting no change, but among the metal oxides alone it was hardly better than predicting no change. Barriers for electrons failed the same check (1.6 eV off, no better than no change), and oxynitrides, the interface's own dipole and the other properties are unchecked.", "properties": {"barrier for holes": {"bar": "missed, with an error in a change of 0.63 eV, where 0.5 was allowed and predicting no change gives 1.03", "least_change_taken_as_resolved": "0.65 eV"}}, "failed": {"barrier for electrons": "an error in a change of 1.63 eV, against a bar of 0.50 and 1.60 for predicting no change"}}, "known_limit": "Against 12 measured cases on GaN and SiC, ten of this method's conduction edges were within about 0.8 eV, as often high as low. MgO's was about 3 eV too low, and that of an oxide of Al and Ti 1.5 eV too high. So a change in the barrier for electrons between insulators was no better than predicting none.", "caveats": ["By our own rule, a cell is partly crystallised if its cations' strongest Bragg peak is over half a perfect crystal's. Glassy ones have 0.15 to 0.4 of it, and some lie between.", "The hybrid's gaps of these glasses can miss those of real films by about 2 eV either way. Silica's is 9.9 eV against a measured 8.9 (Afanas'ev and Stesmans, 2000), and MgO's barriers on GaN are 2.3 eV for holes and 0.1 for electrons, against a measured 1.2 and 2.8 (Supardan and colleagues, 2019)."], "quench_ps": 13.8, "partly_crystallised": false, "strongest_bragg_peak_of_the_cations": 0.243, "barriers_ev": {"electrons": 2.42, "holes": 0.342}, "r2scan_gap_at_one_k_point_ev": 1.256, "largest_force_left_ev_angstrom": 0.175, "structure_from_learned_potential": {"lattice_angstrom": [[9.567, 5.524, 0.0], [-9.567, 5.524, 0.0], [0.0, 0.0, 50.928]], "sites_fractional": [["Ga", 0.0036, 0.5101, 0.5534], ["Ga", 0.1677, 0.8341, 0.5444], ["Ga", 0.9927, 0.9969, 0.5528], ["Ga", 0.178, 0.3319, 0.5513], ["Ga", 0.3322, 0.6642, 0.553], ["Ga", 0.3197, 0.1824, 0.5509], ["Ga", 0.4991, 0.4942, 0.5418], ["Ga", 0.6582, 0.8276, 0.5531], ["Ga", 0.5017, 0.009, 0.5534], ["Ga", 0.6582, 0.3345, 0.5521], ["Ga", 0.8334, 0.6623, 0.5437], ["Ga", 0.8351, 0.1648, 0.5542], ["N", 0.1712, 0.6691, 0.5377], ["N", 0.3301, 0.0107, 0.5403], ["N", 0.1502, 0.1586, 0.5363], ["N", 0.3356, 0.5034, 0.537], ["N", 0.4948, 0.8359, 0.5399], ["N", 0.4933, 0.3257, 0.5356], ["N", 0.6672, 0.6647, 0.537], ["N", 0.8255, 0.9915, 0.539], ["N", 0.6699, 0.1727, 0.5398], ["N", 0.8307, 0.4943, 0.5379], ["N", 0.9981, 0.8311, 0.5375], ["N", 0.0081, 0.3409, 0.5416], ["Ga", 0.1672, 0.6648, 0.4993], ["Ga", 0.3359, 0.0036, 0.5001], ["Ga", 0.1644, 0.1656, 0.4991], ["Ga", 0.3306, 0.5004, 0.4988], ["Ga", 0.4992, 0.8339, 0.5012], ["Ga", 0.4998, 0.3302, 0.498], ["Ga", 0.6672, 0.6691, 0.4981], ["Ga", 0.8325, 0.9995, 0.501], ["Ga", 0.6681, 0.1671, 0.5012], ["Ga", 0.8331, 0.4967, 0.4993], ["Ga", 0.0004, 0.8356, 0.4984], ["Ga", 0.0004, 0.3334, 0.5017], ["N", 0.0, 0.5, 0.4874], ["N", 0.1667, 0.8333, 0.4874], ["N", 0.0, 0.0, 0.4874], ["N", 0.1667, 0.3333, 0.4874], ["N", 0.3333, 0.6667, 0.4874], ["N", 0.3333, 0.1667, 0.4874], ["N", 0.5, 0.5, 0.4874], ["N", 0.6667, 0.8333, 0.4874], ["N", 0.5, 0.0, 0.4874], ["N", 0.6667, 0.3333, 0.4874], ["N", 0.8333, 0.6667, 0.4874], ["N", 0.8333, 0.1667, 0.4874], ["Ga", 0.0, 0.5, 0.4489], ["Ga", 0.1667, 0.8333, 0.4489], ["Ga", 0.0, 0.0, 0.4489], ["Ga", 0.1667, 0.3333, 0.4489], ["Ga", 0.3333, 0.6667, 0.4489], ["Ga", 0.3333, 0.1667, 0.4489], ["Ga", 0.5, 0.5, 0.4489], ["Ga", 0.6667, 0.8333, 0.4489], ["Ga", 0.5, 0.0, 0.4489], ["Ga", 0.6667, 0.3333, 0.4489], ["Ga", 0.8333, 0.6667, 0.4489], ["Ga", 0.8333, 0.1667, 0.4489], ["N", 0.1667, 0.6667, 0.4364], ["N", 0.3333, 1.0, 0.4364], ["N", 0.1667, 0.1667, 0.4364], ["N", 0.3333, 0.5, 0.4364], ["N", 0.5, 0.8333, 0.4364], ["N", 0.5, 0.3333, 0.4364], ["N", 0.6667, 0.6667, 0.4364], ["N", 0.8333, 1.0, 0.4364], ["N", 0.6667, 0.1667, 0.4364], ["N", 0.8333, 0.5, 0.4364], ["N", 0.0, 0.8333, 0.4364], ["N", 1.0, 0.3333, 0.4364], ["Ga", 0.1667, 0.6667, 0.3979], ["Ga", 0.3333, 1.0, 0.3979], ["Ga", 0.1667, 0.1667, 0.3979], ["Ga", 0.3333, 0.5, 0.3979], ["Ga", 0.5, 0.8333, 0.3979], ["Ga", 0.5, 0.3333, 0.3979], ["Ga", 0.6667, 0.6667, 0.3979], ["Ga", 0.8333, 1.0, 0.3979], ["Ga", 0.6667, 0.1667, 0.3979], ["Ga", 0.8333, 0.5, 0.3979], ["Ga", 0.0, 0.8333, 0.3979], ["Ga", 1.0, 0.3333, 0.3979], ["N", 0.0, 0.5, 0.3854], ["N", 0.1667, 0.8333, 0.3854], ["N", 0.0, 0.0, 0.3854], ["N", 0.1667, 0.3333, 0.3854], ["N", 0.3333, 0.6667, 0.3854], ["N", 0.3333, 0.1667, 0.3854], ["N", 0.5, 0.5, 0.3854], ["N", 0.6667, 0.8333, 0.3854], ["N", 0.5, 0.0, 0.3854], ["N", 0.6667, 0.3333, 0.3854], ["N", 0.8333, 0.6667, 0.3854], ["N", 0.8333, 0.1667, 0.3854], ["Ga", 0.0, 0.5, 0.3469], ["Ga", 0.1667, 0.8333, 0.3469], ["Ga", 0.0, 0.0, 0.3469], ["Ga", 0.1667, 0.3333, 0.3469], ["Ga", 0.3333, 0.6667, 0.3469], ["Ga", 0.3333, 0.1667, 0.3469], ["Ga", 0.5, 0.5, 0.3469], ["Ga", 0.6667, 0.8333, 0.3469], ["Ga", 0.5, 0.0, 0.3469], ["Ga", 0.6667, 0.3333, 0.3469], ["Ga", 0.8333, 0.6667, 0.3469], ["Ga", 0.8333, 0.1667, 0.3469], ["N", 0.1667, 0.6667, 0.3344], ["N", 0.3333, 1.0, 0.3344], ["N", 0.1667, 0.1667, 0.3344], ["N", 0.3333, 0.5, 0.3344], ["N", 0.5, 0.8333, 0.3344], ["N", 0.5, 0.3333, 0.3344], ["N", 0.6667, 0.6667, 0.3344], ["N", 0.8333, 1.0, 0.3344], ["N", 0.6667, 0.1667, 0.3344], ["N", 0.8333, 0.5, 0.3344], ["N", 0.0, 0.8333, 0.3344], ["N", 1.0, 0.3333, 0.3344], ["H", 0.3333, 1.0, 0.3143], ["H", 0.1667, 0.1667, 0.3143], ["H", 0.3333, 0.5, 0.3143], ["H", 0.5, 0.8333, 0.3143], ["H", 0.6667, 0.6667, 0.3143], ["H", 0.6667, 0.1667, 0.3143], ["H", 0.8333, 0.5, 0.3143], ["H", 0.0, 0.8333, 0.3143], ["H", 1.0, 0.3333, 0.3143], ["Ga", 0.004, 0.5061, 0.9992], ["Ga", 0.169, 0.8369, 0.0009], ["Ga", 0.0013, 0.0064, 0.0014], ["Ga", 0.1695, 0.3393, 0.0011], ["Ga", 0.3356, 0.67, 0.0016], ["Ga", 0.3331, 0.1718, 0.9981], ["Ga", 0.5055, 0.5055, 0.9982], ["Ga", 0.6762, 0.8368, 0.9995], ["Ga", 0.5041, 0.0076, 0.9995], ["Ga", 0.6673, 0.3361, 0.0022], ["Ga", 0.8338, 0.6676, 0.9982], ["Ga", 0.8336, 0.1695, 0.0008], ["N", 0.1683, 0.6696, 0.0135], ["N", 0.3368, 0.007, 0.0113], ["N", 0.1701, 0.1723, 0.013], ["N", 0.3369, 0.504, 0.0124], ["N", 0.5042, 0.8392, 0.0112], ["N", 0.4982, 0.3349, 0.0121], ["N", 0.6695, 0.6686, 0.0129], ["N", 0.8366, 0.0065, 0.0134], ["N", 0.6674, 0.1686, 0.0137], ["N", 0.8374, 0.5026, 0.0123], ["N", 0.0017, 0.8376, 0.0119], ["N", 0.0019, 0.3383, 0.0119], ["Ga", 0.1665, 0.6665, 0.0514], ["Ga", 0.3343, 0.0017, 0.0505], ["Ga", 0.1676, 0.1673, 0.0512], ["Ga", 0.3346, 0.5004, 0.0509], ["Ga", 0.5014, 0.8347, 0.0505], ["Ga", 0.4989, 0.3335, 0.0506], ["Ga", 0.667, 0.6666, 0.0506], ["Ga", 0.8334, 0.0006, 0.0514], ["Ga", 0.6666, 0.1665, 0.0515], ["Ga", 0.8345, 0.5011, 0.0508], ["Ga", 0.9995, 0.8332, 0.0507], ["Ga", 0.0002, 0.3342, 0.0508], ["N", 0.0, 0.5, 0.0636], ["N", 0.1667, 0.8333, 0.0636], ["N", 0.0, 0.0, 0.0636], ["N", 0.1667, 0.3333, 0.0636], ["N", 0.3333, 0.6667, 0.0636], ["N", 0.3333, 0.1667, 0.0636], ["N", 0.5, 0.5, 0.0636], ["N", 0.6667, 0.8333, 0.0636], ["N", 0.5, 0.0, 0.0636], ["N", 0.6667, 0.3333, 0.0636], ["N", 0.8333, 0.6667, 0.0636], ["N", 0.8333, 0.1667, 0.0636], ["Ga", 0.0, 0.5, 0.102], ["Ga", 0.1667, 0.8333, 0.102], ["Ga", 0.0, 0.0, 0.102], ["Ga", 0.1667, 0.3333, 0.102], ["Ga", 0.3333, 0.6667, 0.102], ["Ga", 0.3333, 0.1667, 0.102], ["Ga", 0.5, 0.5, 0.102], ["Ga", 0.6667, 0.8333, 0.102], ["Ga", 0.5, 0.0, 0.102], ["Ga", 0.6667, 0.3333, 0.102], ["Ga", 0.8333, 0.6667, 0.102], ["Ga", 0.8333, 0.1667, 0.102], ["N", 0.1667, 0.6667, 0.1146], ["N", 0.3333, 1.0, 0.1146], ["N", 0.1667, 0.1667, 0.1146], ["N", 0.3333, 0.5, 0.1146], ["N", 0.5, 0.8333, 0.1146], ["N", 0.5, 0.3333, 0.1146], ["N", 0.6667, 0.6667, 0.1146], ["N", 0.8333, 1.0, 0.1146], ["N", 0.6667, 0.1667, 0.1146], ["N", 0.8333, 0.5, 0.1146], ["N", 0.0, 0.8333, 0.1146], ["N", 1.0, 0.3333, 0.1146], ["Ga", 0.1667, 0.6667, 0.153], ["Ga", 0.3333, 1.0, 0.153], ["Ga", 0.1667, 0.1667, 0.153], ["Ga", 0.3333, 0.5, 0.153], ["Ga", 0.5, 0.8333, 0.153], ["Ga", 0.5, 0.3333, 0.153], ["Ga", 0.6667, 0.6667, 0.153], ["Ga", 0.8333, 1.0, 0.153], ["Ga", 0.6667, 0.1667, 0.153], ["Ga", 0.8333, 0.5, 0.153], ["Ga", 0.0, 0.8333, 0.153], ["Ga", 1.0, 0.3333, 0.153], ["N", 0.0, 0.5, 0.1656], ["N", 0.1667, 0.8333, 0.1656], ["N", 0.0, 0.0, 0.1656], ["N", 0.1667, 0.3333, 0.1656], ["N", 0.3333, 0.6667, 0.1656], ["N", 0.3333, 0.1667, 0.1656], ["N", 0.5, 0.5, 0.1656], ["N", 0.6667, 0.8333, 0.1656], ["N", 0.5, 0.0, 0.1656], ["N", 0.6667, 0.3333, 0.1656], ["N", 0.8333, 0.6667, 0.1656], ["N", 0.8333, 0.1667, 0.1656], ["Ga", 0.0, 0.5, 0.204], ["Ga", 0.1667, 0.8333, 0.204], ["Ga", 0.0, 0.0, 0.204], ["Ga", 0.1667, 0.3333, 0.204], ["Ga", 0.3333, 0.6667, 0.204], ["Ga", 0.3333, 0.1667, 0.204], ["Ga", 0.5, 0.5, 0.204], ["Ga", 0.6667, 0.8333, 0.204], ["Ga", 0.5, 0.0, 0.204], ["Ga", 0.6667, 0.3333, 0.204], ["Ga", 0.8333, 0.6667, 0.204], ["Ga", 0.8333, 0.1667, 0.204], ["N", 0.1667, 0.6667, 0.2166], ["N", 0.3333, 1.0, 0.2166], ["N", 0.1667, 0.1667, 0.2166], ["N", 0.3333, 0.5, 0.2166], ["N", 0.5, 0.8333, 0.2166], ["N", 0.5, 0.3333, 0.2166], ["N", 0.6667, 0.6667, 0.2166], ["N", 0.8333, 1.0, 0.2166], ["N", 0.6667, 0.1667, 0.2166], ["N", 0.8333, 0.5, 0.2166], ["N", 0.0, 0.8333, 0.2166], ["N", 1.0, 0.3333, 0.2166], ["H", 0.3333, 1.0, 0.2366], ["H", 0.1667, 0.1667, 0.2366], ["H", 0.3333, 0.5, 0.2366], ["H", 0.5, 0.8333, 0.2366], ["H", 0.6667, 0.6667, 0.2366], ["H", 0.6667, 0.1667, 0.2366], ["H", 0.8333, 0.5, 0.2366], ["H", 0.0, 0.8333, 0.2366], ["H", 1.0, 0.3333, 0.2366], ["O", 0.8692, 0.7276, 0.6238], ["O", 0.6195, 0.9111, 0.6384], ["Ca", 0.1006, 0.8531, 0.6118], ["O", 0.811, 0.8266, 0.8179], ["Ca", 0.3566, 0.3135, 0.8426], ["Ca", 0.6533, 0.0696, 0.7017], ["Si", 0.6746, 0.1899, 0.9527], ["O", 0.657, 0.3143, 0.9661], ["O", 0.6301, 0.4531, 0.7253], ["O", 0.92, 0.8113, 0.7225], ["Ca", 0.3748, 0.9788, 0.7345], ["Ca", 0.808, 0.4031, 0.7126], ["O", 0.0199, 0.0689, 0.7051], ["Ca", 0.9705, 0.3399, 0.9332], ["Ca", 0.7196, 0.1669, 0.7755], ["O", 0.2746, 0.7553, 0.7508], ["Ca", 0.5395, 0.5043, 0.7748], ["Ca", 0.5354, 0.8447, 0.9452], ["O", 0.9586, 0.6825, 0.7968], ["Ca", 0.5155, 0.8075, 0.7572], ["O", 0.9726, 0.3473, 0.7761], ["Ca", 0.1338, 0.1688, 0.6162], ["Ca", 0.4453, 0.8335, 0.6105], ["O", 0.0136, 0.0431, 0.9651], ["Ca", 0.7892, 0.6071, 0.8317], ["Ca", 0.6697, 0.6808, 0.7242], ["O", 0.0709, 0.8843, 0.6777], ["O", 0.9365, 0.0816, 0.6398], ["O", 0.3549, 0.3806, 0.8017], ["Ca", 0.3859, 0.1447, 0.791], ["Ca", 0.7733, 0.1357, 0.6273], ["O", 0.1943, 0.8225, 0.9654], ["Si", 0.7859, 0.3607, 0.6566], ["O", 0.0054, 0.5885, 0.585], ["O", 0.8466, 0.2081, 0.7332], ["Si", 0.2563, 0.995, 0.8645], ["O", 0.6272, 0.2829, 0.6447], ["Ca", 0.3605, 0.509, 0.9371], ["Ca", 0.0005, 0.6881, 0.8937], ["O", 0.166, 0.3242, 0.9636], ["Si", 0.051, 0.9373, 0.706], ["O", 0.6209, 0.3821, 0.5843], ["Ca", 0.8601, 0.9927, 0.7402], ["O", 0.2966, 0.3042, 0.5775], ["Ca", 0.3102, 0.8209, 0.7943], ["O", 0.5081, 0.7076, 0.9127], ["O", 0.1303, 0.3401, 0.7376], ["O", 0.2202, 0.5884, 0.8094], ["O", 0.4302, 0.9209, 0.6932], ["O", 0.3087, 0.614, 0.5878], ["O", 0.3749, 0.3724, 0.9032], ["O", 0.8358, 0.6572, 0.9632], ["O", 0.5647, 0.5141, 0.8423], ["O", 0.7992, 0.4922, 0.6734], ["O", 0.0487, 0.5346, 0.9621], ["Ca", 0.5326, 0.7812, 0.6754], ["Ca", 0.0131, 0.2117, 0.6736], ["Ca", 0.4542, 0.5329, 0.6], ["O", 0.4925, 0.017, 0.775], ["Ca", 0.4728, 0.1892, 0.6115], ["O", 0.7112, 0.2284, 0.9223], ["Ca", 0.6728, 0.4872, 0.9403], ["O", 0.1577, 0.2672, 0.8699], ["Ca", 0.8567, 0.7199, 0.667], ["O", 0.4057, 0.2549, 0.7506], ["O", 0.5574, 0.7929, 0.8017], ["O", 0.8802, 0.4622, 0.8441], ["O", 0.7876, 0.002, 0.7815], ["O", 0.2623, 0.0679, 0.6275], ["Ca", 0.8101, 0.5206, 0.6082], ["O", 0.8131, 0.257, 0.6757], ["O", 0.3377, 0.5816, 0.8648], ["Ca", 0.5499, 0.5727, 0.8841], ["O", 0.5347, 0.0403, 0.9614], ["O", 0.7082, 0.7466, 0.7686], ["O", 0.1696, 0.3762, 0.6416], ["O", 0.1041, 0.8609, 0.8571], ["Ca", 0.1285, 0.5485, 0.6203], ["Si", 0.1865, 0.6831, 0.953], ["Ca", 0.2557, 0.5906, 0.721], ["O", 0.2156, 0.7152, 0.9222], ["Ca", 0.2561, 0.9674, 0.926], ["O", 0.0439, 0.8632, 0.917], ["O", 0.5067, 0.5023, 0.9629], ["O", 0.1976, 0.9461, 0.7833], ["Ca", 0.8049, 0.8895, 0.6141], ["O", 0.6168, 0.757, 0.5861], ["O", 0.2365, 0.7747, 0.6304], ["Ca", 0.3666, 0.7526, 0.8886], ["O", 0.7058, 0.8561, 0.9647], ["O", 0.3235, 0.6715, 0.9642], ["Si", 0.7226, 0.8452, 0.7947], ["Si", 0.3081, 0.449, 0.6606], ["Si", 0.2274, 0.2368, 0.8949], ["O", 0.2873, 0.1593, 0.9609], ["Ca", 0.9903, 0.51, 0.8059], ["O", 0.8149, 0.193, 0.9649], ["Ca", 0.4256, 0.6079, 0.8261], ["Ca", 0.2846, 0.9306, 0.6634], ["Si", 0.1527, 0.1761, 0.9534], ["O", 0.8934, 0.4046, 0.6322], ["O", 0.022, 0.9782, 0.5868], ["O", 0.3026, 0.3355, 0.6823], ["Si", 0.5666, 0.3091, 0.743], ["O", 0.0125, 0.4886, 0.7305], ["O", 0.6469, 0.6582, 0.6814], ["O", 0.6556, 0.8852, 0.7198], ["O", 0.6492, 0.3434, 0.771], ["Ca", 0.0566, 0.7687, 0.7569], ["O", 0.588, 0.202, 0.7243], ["O", 0.4428, 0.4864, 0.6415], ["Si", 0.9883, 0.3437, 0.7444], ["O", 0.1271, 0.1877, 0.9217], ["O", 0.7494, 0.5538, 0.8976], ["O", 0.316, 0.5814, 0.6762], ["Ca", 0.7735, 0.3728, 0.883], ["O", 0.494, 0.0269, 0.5884], ["O", 0.3481, 0.9428, 0.8806], ["O", 0.1931, 0.9971, 0.723], ["O", 0.3205, 0.09, 0.8375], ["O", 0.4202, 0.5758, 0.7482], ["O", 0.9927, 0.4501, 0.8968], ["Ca", 0.1074, 0.4421, 0.8619], ["Ca", 0.5535, 0.4333, 0.6756], ["Ca", 0.0466, 0.8975, 0.8158], ["O", 0.8508, 0.138, 0.588], ["Ca", 0.8757, 0.8436, 0.9412], ["O", 0.2565, 0.1095, 0.8869], ["Ca", 0.2285, 0.4461, 0.7785], ["Ca", 0.243, 0.2339, 0.722]]}, "structure_after_r2scan": {"lattice_angstrom": [[9.567, 5.524, 0.0], [-9.567, 5.524, 0.0], [0.0, 0.0, 50.928]], "sites_fractional": [["Ga", 0.0003, 0.5047, 0.5536], ["Ga", 0.1659, 0.833, 0.5462], ["Ga", 0.9897, 0.9921, 0.5541], ["Ga", 0.1759, 0.3293, 0.5514], ["Ga", 0.3293, 0.6607, 0.5534], ["Ga", 0.3184, 0.1806, 0.5507], ["Ga", 0.4995, 0.4927, 0.543], ["Ga", 0.656, 0.8249, 0.5533], ["Ga", 0.5014, 0.006, 0.5539], ["Ga", 0.6556, 0.3321, 0.5519], ["Ga", 0.833, 0.6607, 0.545], ["Ga", 0.8366, 0.1657, 0.5549], ["N", 0.1684, 0.6676, 0.5383], ["N", 0.3297, 0.0088, 0.5407], ["N", 0.1473, 0.1546, 0.5367], ["N", 0.3351, 0.501, 0.5373], ["N", 0.4927, 0.8331, 0.5399], ["N", 0.4911, 0.3242, 0.5353], ["N", 0.6671, 0.6634, 0.5373], ["N", 0.8242, 0.991, 0.5398], ["N", 0.6691, 0.1705, 0.54], ["N", 0.8285, 0.4925, 0.5378], ["N", 0.9972, 0.8296, 0.5379], ["N", 0.0078, 0.339, 0.541], ["Ga", 0.167, 0.6652, 0.5], ["Ga", 0.3353, 0.0031, 0.5006], ["Ga", 0.1637, 0.165, 0.4995], ["Ga", 0.331, 0.5003, 0.4992], ["Ga", 0.4988, 0.8336, 0.5014], ["Ga", 0.4996, 0.3304, 0.4981], ["Ga", 0.6674, 0.6689, 0.4986], ["Ga", 0.8324, 0.9994, 0.5016], ["Ga", 0.668, 0.1669, 0.5015], ["Ga", 0.8329, 0.497, 0.4996], ["Ga", 0.0003, 0.8353, 0.4991], ["Ga", 0.0006, 0.3333, 0.5018], ["N", 0.0, 0.5, 0.4874], ["N", 0.1667, 0.8333, 0.4874], ["N", 0.0, 0.0, 0.4874], ["N", 0.1667, 0.3333, 0.4874], ["N", 0.3333, 0.6667, 0.4874], ["N", 0.3333, 0.1667, 0.4874], ["N", 0.5, 0.5, 0.4874], ["N", 0.6667, 0.8333, 0.4874], ["N", 0.5, 0.0, 0.4874], ["N", 0.6667, 0.3333, 0.4874], ["N", 0.8333, 0.6667, 0.4874], ["N", 0.8333, 0.1667, 0.4874], ["Ga", 0.0, 0.5, 0.4489], ["Ga", 0.1667, 0.8333, 0.4489], ["Ga", 0.0, 0.0, 0.4489], ["Ga", 0.1667, 0.3333, 0.4489], ["Ga", 0.3333, 0.6667, 0.4489], ["Ga", 0.3333, 0.1667, 0.4489], ["Ga", 0.5, 0.5, 0.4489], ["Ga", 0.6667, 0.8333, 0.4489], ["Ga", 0.5, 0.0, 0.4489], ["Ga", 0.6667, 0.3333, 0.4489], ["Ga", 0.8333, 0.6667, 0.4489], ["Ga", 0.8333, 0.1667, 0.4489], ["N", 0.1667, 0.6667, 0.4364], ["N", 0.3333, 1.0, 0.4364], ["N", 0.1667, 0.1667, 0.4364], ["N", 0.3333, 0.5, 0.4364], ["N", 0.5, 0.8333, 0.4364], ["N", 0.5, 0.3333, 0.4364], ["N", 0.6667, 0.6667, 0.4364], ["N", 0.8333, 1.0, 0.4364], ["N", 0.6667, 0.1667, 0.4364], ["N", 0.8333, 0.5, 0.4364], ["N", 0.0, 0.8333, 0.4364], ["N", 1.0, 0.3333, 0.4364], ["Ga", 0.1667, 0.6667, 0.3979], ["Ga", 0.3333, 1.0, 0.3979], ["Ga", 0.1667, 0.1667, 0.3979], ["Ga", 0.3333, 0.5, 0.3979], ["Ga", 0.5, 0.8333, 0.3979], ["Ga", 0.5, 0.3333, 0.3979], ["Ga", 0.6667, 0.6667, 0.3979], ["Ga", 0.8333, 1.0, 0.3979], ["Ga", 0.6667, 0.1667, 0.3979], ["Ga", 0.8333, 0.5, 0.3979], ["Ga", 0.0, 0.8333, 0.3979], ["Ga", 1.0, 0.3333, 0.3979], ["N", 0.0, 0.5, 0.3854], ["N", 0.1667, 0.8333, 0.3854], ["N", 0.0, 0.0, 0.3854], ["N", 0.1667, 0.3333, 0.3854], ["N", 0.3333, 0.6667, 0.3854], ["N", 0.3333, 0.1667, 0.3854], ["N", 0.5, 0.5, 0.3854], ["N", 0.6667, 0.8333, 0.3854], ["N", 0.5, 0.0, 0.3854], ["N", 0.6667, 0.3333, 0.3854], ["N", 0.8333, 0.6667, 0.3854], ["N", 0.8333, 0.1667, 0.3854], ["Ga", 0.0, 0.5, 0.3469], ["Ga", 0.1667, 0.8333, 0.3469], ["Ga", 0.0, 0.0, 0.3469], ["Ga", 0.1667, 0.3333, 0.3469], ["Ga", 0.3333, 0.6667, 0.3469], ["Ga", 0.3333, 0.1667, 0.3469], ["Ga", 0.5, 0.5, 0.3469], ["Ga", 0.6667, 0.8333, 0.3469], ["Ga", 0.5, 0.0, 0.3469], ["Ga", 0.6667, 0.3333, 0.3469], ["Ga", 0.8333, 0.6667, 0.3469], ["Ga", 0.8333, 0.1667, 0.3469], ["N", 0.1667, 0.6667, 0.3344], ["N", 0.3333, 1.0, 0.3344], ["N", 0.1667, 0.1667, 0.3344], ["N", 0.3333, 0.5, 0.3344], ["N", 0.5, 0.8333, 0.3344], ["N", 0.5, 0.3333, 0.3344], ["N", 0.6667, 0.6667, 0.3344], ["N", 0.8333, 1.0, 0.3344], ["N", 0.6667, 0.1667, 0.3344], ["N", 0.8333, 0.5, 0.3344], ["N", 0.0, 0.8333, 0.3344], ["N", 1.0, 0.3333, 0.3344], ["H", 0.3333, 1.0, 0.3143], ["H", 0.1667, 0.1667, 0.3143], ["H", 0.3333, 0.5, 0.3143], ["H", 0.5, 0.8333, 0.3143], ["H", 0.6667, 0.6667, 0.3143], ["H", 0.6667, 0.1667, 0.3143], ["H", 0.8333, 0.5, 0.3143], ["H", 0.0, 0.8333, 0.3143], ["H", 1.0, 0.3333, 0.3143], ["Ga", 0.0059, 0.5058, 0.9992], ["Ga", 0.1704, 0.8359, 0.0009], ["Ga", 0.0021, 0.0053, 0.0011], ["Ga", 0.1705, 0.3375, 0.0008], ["Ga", 0.3371, 0.6687, 0.002], ["Ga", 0.334, 0.1703, 0.9984], ["Ga", 0.5061, 0.5041, 0.9983], ["Ga", 0.6775, 0.8361, 0.9997], ["Ga", 0.5051, 0.0064, 0.9997], ["Ga", 0.6686, 0.3351, 0.0018], ["Ga", 0.8339, 0.6663, 0.998], ["Ga", 0.8349, 0.169, 0.0012], ["N", 0.1698, 0.6689, 0.0136], ["N", 0.3379, 0.0059, 0.0116], ["N", 0.1709, 0.1712, 0.0131], ["N", 0.3374, 0.5022, 0.0125], ["N", 0.5056, 0.8385, 0.0116], ["N", 0.4999, 0.3336, 0.0121], ["N", 0.6702, 0.6674, 0.013], ["N", 0.8383, 0.0061, 0.0136], ["N", 0.6684, 0.1681, 0.0139], ["N", 0.8385, 0.5016, 0.0122], ["N", 0.0028, 0.8367, 0.0117], ["N", 0.0038, 0.3381, 0.012], ["Ga", 0.1665, 0.6665, 0.0514], ["Ga", 0.3344, 0.0016, 0.0505], ["Ga", 0.1676, 0.1672, 0.0511], ["Ga", 0.3345, 0.5, 0.0509], ["Ga", 0.5016, 0.8347, 0.0505], ["Ga", 0.4992, 0.3334, 0.0505], ["Ga", 0.6671, 0.6663, 0.0506], ["Ga", 0.8337, 0.0006, 0.0513], ["Ga", 0.6666, 0.1666, 0.0515], ["Ga", 0.8346, 0.501, 0.0506], ["Ga", 0.9995, 0.8331, 0.0504], ["Ga", 0.0006, 0.3344, 0.0507], ["N", 0.0, 0.5, 0.0636], ["N", 0.1667, 0.8333, 0.0636], ["N", 0.0, 0.0, 0.0636], ["N", 0.1667, 0.3333, 0.0636], ["N", 0.3333, 0.6667, 0.0636], ["N", 0.3333, 0.1667, 0.0636], ["N", 0.5, 0.5, 0.0636], ["N", 0.6667, 0.8333, 0.0636], ["N", 0.5, 0.0, 0.0636], ["N", 0.6667, 0.3333, 0.0636], ["N", 0.8333, 0.6667, 0.0636], ["N", 0.8333, 0.1667, 0.0636], ["Ga", 0.0, 0.5, 0.102], ["Ga", 0.1667, 0.8333, 0.102], ["Ga", 0.0, 0.0, 0.102], ["Ga", 0.1667, 0.3333, 0.102], ["Ga", 0.3333, 0.6667, 0.102], ["Ga", 0.3333, 0.1667, 0.102], ["Ga", 0.5, 0.5, 0.102], ["Ga", 0.6667, 0.8333, 0.102], ["Ga", 0.5, 0.0, 0.102], ["Ga", 0.6667, 0.3333, 0.102], ["Ga", 0.8333, 0.6667, 0.102], ["Ga", 0.8333, 0.1667, 0.102], ["N", 0.1667, 0.6667, 0.1146], ["N", 0.3333, 1.0, 0.1146], ["N", 0.1667, 0.1667, 0.1146], ["N", 0.3333, 0.5, 0.1146], ["N", 0.5, 0.8333, 0.1146], ["N", 0.5, 0.3333, 0.1146], ["N", 0.6667, 0.6667, 0.1146], ["N", 0.8333, 1.0, 0.1146], ["N", 0.6667, 0.1667, 0.1146], ["N", 0.8333, 0.5, 0.1146], ["N", 0.0, 0.8333, 0.1146], ["N", 1.0, 0.3333, 0.1146], ["Ga", 0.1667, 0.6667, 0.153], ["Ga", 0.3333, 1.0, 0.153], ["Ga", 0.1667, 0.1667, 0.153], ["Ga", 0.3333, 0.5, 0.153], ["Ga", 0.5, 0.8333, 0.153], ["Ga", 0.5, 0.3333, 0.153], ["Ga", 0.6667, 0.6667, 0.153], ["Ga", 0.8333, 1.0, 0.153], ["Ga", 0.6667, 0.1667, 0.153], ["Ga", 0.8333, 0.5, 0.153], ["Ga", 0.0, 0.8333, 0.153], ["Ga", 1.0, 0.3333, 0.153], ["N", 0.0, 0.5, 0.1656], ["N", 0.1667, 0.8333, 0.1656], ["N", 0.0, 0.0, 0.1656], ["N", 0.1667, 0.3333, 0.1656], ["N", 0.3333, 0.6667, 0.1656], ["N", 0.3333, 0.1667, 0.1656], ["N", 0.5, 0.5, 0.1656], ["N", 0.6667, 0.8333, 0.1656], ["N", 0.5, 0.0, 0.1656], ["N", 0.6667, 0.3333, 0.1656], ["N", 0.8333, 0.6667, 0.1656], ["N", 0.8333, 0.1667, 0.1656], ["Ga", 0.0, 0.5, 0.204], ["Ga", 0.1667, 0.8333, 0.204], ["Ga", 0.0, 0.0, 0.204], ["Ga", 0.1667, 0.3333, 0.204], ["Ga", 0.3333, 0.6667, 0.204], ["Ga", 0.3333, 0.1667, 0.204], ["Ga", 0.5, 0.5, 0.204], ["Ga", 0.6667, 0.8333, 0.204], ["Ga", 0.5, 0.0, 0.204], ["Ga", 0.6667, 0.3333, 0.204], ["Ga", 0.8333, 0.6667, 0.204], ["Ga", 0.8333, 0.1667, 0.204], ["N", 0.1667, 0.6667, 0.2166], ["N", 0.3333, 1.0, 0.2166], ["N", 0.1667, 0.1667, 0.2166], ["N", 0.3333, 0.5, 0.2166], ["N", 0.5, 0.8333, 0.2166], ["N", 0.5, 0.3333, 0.2166], ["N", 0.6667, 0.6667, 0.2166], ["N", 0.8333, 1.0, 0.2166], ["N", 0.6667, 0.1667, 0.2166], ["N", 0.8333, 0.5, 0.2166], ["N", 0.0, 0.8333, 0.2166], ["N", 1.0, 0.3333, 0.2166], ["H", 0.3333, 1.0, 0.2366], ["H", 0.1667, 0.1667, 0.2366], ["H", 0.3333, 0.5, 0.2366], ["H", 0.5, 0.8333, 0.2366], ["H", 0.6667, 0.6667, 0.2366], ["H", 0.6667, 0.1667, 0.2366], ["H", 0.8333, 0.5, 0.2366], ["H", 0.0, 0.8333, 0.2366], ["H", 1.0, 0.3333, 0.2366], ["O", 0.8381, 0.6969, 0.6266], ["O", 0.6085, 0.8905, 0.639], ["Ca", 0.0813, 0.8562, 0.6223], ["O", 0.8308, 0.8101, 0.817], ["Ca", 0.3659, 0.2885, 0.8425], ["Ca", 0.6494, 0.041, 0.704], ["Si", 0.6775, 0.1854, 0.9528], ["O", 0.6611, 0.3121, 0.9657], ["O", 0.6428, 0.4282, 0.7361], ["O", 0.928, 0.7869, 0.7163], ["Ca", 0.3476, 0.938, 0.7358], ["Ca", 0.7991, 0.374, 0.7145], ["O", 0.018, 0.045, 0.7028], ["Ca", 0.9774, 0.3342, 0.934], ["Ca", 0.6983, 0.1182, 0.7738], ["O", 0.2685, 0.7108, 0.7499], ["Ca", 0.5486, 0.4869, 0.7794], ["Ca", 0.5392, 0.8418, 0.945], ["O", 0.9812, 0.6577, 0.8005], ["Ca", 0.5014, 0.7771, 0.7593], ["O", 0.949, 0.303, 0.7744], ["Ca", 0.1156, 0.1648, 0.6158], ["Ca", 0.4329, 0.8236, 0.6116], ["O", 0.0147, 0.0394, 0.9649], ["Ca", 0.802, 0.5915, 0.8358], ["Ca", 0.638, 0.6325, 0.7253], ["O", 0.0505, 0.8626, 0.6694], ["O", 0.9219, 0.0639, 0.6403], ["O", 0.3534, 0.3535, 0.803], ["Ca", 0.375, 0.1013, 0.791], ["Ca", 0.7627, 0.1193, 0.6274], ["O", 0.2017, 0.8203, 0.9658], ["Si", 0.7678, 0.34, 0.6578], ["O", 0.9933, 0.5681, 0.5858], ["O", 0.8513, 0.1588, 0.7305], ["Si", 0.2465, 0.9751, 0.8653], ["O", 0.616, 0.2716, 0.6429], ["Ca", 0.3625, 0.505, 0.9363], ["Ca", 0.007, 0.6792, 0.8964], ["O", 0.1673, 0.3192, 0.9635], ["Si", 0.0511, 0.917, 0.699], ["O", 0.6107, 0.3768, 0.5838], ["Ca", 0.8543, 0.9517, 0.7377], ["O", 0.2934, 0.301, 0.5776], ["Ca", 0.245, 0.757, 0.7908], ["O", 0.5181, 0.7019, 0.9136], ["O", 0.1297, 0.2985, 0.7402], ["O", 0.2023, 0.5421, 0.8107], ["O", 0.4306, 0.9037, 0.695], ["O", 0.3019, 0.6081, 0.588], ["O", 0.3841, 0.3637, 0.9044], ["O", 0.8333, 0.6529, 0.9631], ["O", 0.5695, 0.4953, 0.8433], ["O", 0.7675, 0.4569, 0.6771], ["O", 0.0537, 0.5334, 0.9624], ["Ca", 0.5207, 0.7589, 0.6766], ["Ca", 0.9971, 0.1928, 0.6747], ["Ca", 0.4484, 0.5267, 0.5999], ["O", 0.4656, 0.9583, 0.7781], ["Ca", 0.4588, 0.179, 0.6105], ["O", 0.7116, 0.2147, 0.9223], ["Ca", 0.67, 0.483, 0.9398], ["O", 0.1714, 0.2697, 0.8699], ["Ca", 0.8307, 0.683, 0.6703], ["O", 0.3948, 0.1953, 0.7487], ["O", 0.5728, 0.7051, 0.7968], ["O", 0.8824, 0.4391, 0.8459], ["O", 0.763, 0.9523, 0.7794], ["O", 0.2567, 0.0773, 0.6288], ["Ca", 0.7995, 0.5019, 0.609], ["O", 0.7865, 0.2263, 0.6753], ["O", 0.3475, 0.582, 0.8657], ["Ca", 0.5547, 0.5647, 0.8837], ["O", 0.5374, 0.0371, 0.9621], ["O", 0.7731, 0.73, 0.7662], ["O", 0.1467, 0.3608, 0.6428], ["O", 0.0929, 0.8392, 0.86], ["Ca", 0.1176, 0.5424, 0.6215], ["Si", 0.1933, 0.6807, 0.9532], ["Ca", 0.2489, 0.5505, 0.7212], ["O", 0.2265, 0.7133, 0.9226], ["Ca", 0.2637, 0.9644, 0.9264], ["O", 0.0507, 0.8583, 0.9192], ["O", 0.5043, 0.4959, 0.9633], ["O", 0.1707, 0.9167, 0.7778], ["Ca", 0.786, 0.8637, 0.617], ["O", 0.6102, 0.7519, 0.586], ["O", 0.2287, 0.772, 0.6316], ["Ca", 0.381, 0.754, 0.8887], ["O", 0.7082, 0.8531, 0.9652], ["O", 0.3286, 0.6678, 0.9649], ["Si", 0.7408, 0.8058, 0.7917], ["Si", 0.2882, 0.4354, 0.6606], ["Si", 0.2358, 0.2332, 0.8946], ["O", 0.2887, 0.1543, 0.9615], ["Ca", 0.9686, 0.4571, 0.8061], ["O", 0.8178, 0.1908, 0.9655], ["Ca", 0.416, 0.5767, 0.8263], ["Ca", 0.2869, 0.9207, 0.6673], ["Si", 0.1552, 0.1713, 0.9531], ["O", 0.8874, 0.4013, 0.6356], ["O", 0.0054, 0.9621, 0.5883], ["O", 0.2881, 0.3251, 0.6825], ["Si", 0.5633, 0.2721, 0.7492], ["O", 0.008, 0.4376, 0.7278], ["O", 0.6168, 0.6166, 0.6829], ["O", 0.6405, 0.8445, 0.7211], ["O", 0.6099, 0.2856, 0.7801], ["Ca", 0.9834, 0.7329, 0.7592], ["O", 0.6129, 0.1762, 0.7332], ["O", 0.4195, 0.4721, 0.6405], ["Si", 0.9822, 0.2968, 0.7433], ["O", 0.1336, 0.1837, 0.9215], ["O", 0.7564, 0.5472, 0.8977], ["O", 0.301, 0.5698, 0.676], ["Ca", 0.7813, 0.362, 0.8844], ["O", 0.4956, 0.0208, 0.589], ["O", 0.3453, 0.9329, 0.8816], ["O", 0.2102, 0.9797, 0.7094], ["O", 0.2982, 0.0543, 0.8365], ["O", 0.4257, 0.5425, 0.7492], ["O", 0.0014, 0.4463, 0.8984], ["Ca", 0.114, 0.4412, 0.8616], ["Ca", 0.5254, 0.4014, 0.6701], ["Ca", 0.0581, 0.8815, 0.8168], ["O", 0.867, 0.1599, 0.5888], ["Ca", 0.8752, 0.8393, 0.9402], ["O", 0.2583, 0.1021, 0.8861], ["Ca", 0.226, 0.4101, 0.7787], ["Ca", 0.2422, 0.2026, 0.7204]]}, "definitions": "The barrier for holes is the channel's valence edge less the insulator's, and that for electrons is the insulator's conduction edge less the channel's. By our own rule, the glass's valence edge passes over one filled level for every 20 anions, which in oxides usually puts it 0.2 to 0.7 eV under the highest, and with nitrogen can put it further. Its conduction edge passes over up to as many empty levels that are spread over fewer than ten atoms.", "run_times": ["r²SCAN and HSE06 on the channel's crystal (4 atoms): 11 s on 16 vCPUs (Intel Xeon).", "melt, quench and vibrations of the glass with PET-MAD, 6 runs (110 atoms): 2,308 to 2,383 s each on 4 vCPUs (AMD EPYC).", "r²SCAN relaxation of the glass in the DFT code, 6 runs (110 atoms): 135 to 1,179 s each on 16 vCPUs (AMD EPYC, Intel Xeon).", "levels of the glass in the DFT code, once with HSE06 and twice with dielectric-dependent PBE0, 6 runs (110 atoms): 240 to 661 s each on 16 vCPUs (AMD EPYC).", "melt and quench of the insulator on the channel with PET-MAD, 10 runs (298 atoms): 1,369 to 2,965 s each on 16 vCPUs (AMD EPYC).", "r²SCAN relaxation of the stack in the DFT code, 10 runs (388 atoms): 345 to 1,219 s each on 16 vCPUs (Intel Xeon)."]}